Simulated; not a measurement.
{"series": "Loss of F from GaFZ2 as a radical, in the gas", "what_changes": "the ligand Z, which stays", "about": "These values are gathered from the members' own records, and the series may have further members that aren't given here. A pair of members is compared in the methods that have both. The methods disagree on it if two put it in opposite orders, each by more than any stated margin, and it's otherwise too close to tell if one is within that margin. Signs are counted likewise. A percentage is null where the mean size is within the margin. Agreement between methods doesn't show that they're right.", "quantities": [{"quantity": "the reaction's enthalpy at 298 K, in kJ/mol", "methods_and_checks": ["Single points, in Gaussian bases, on PBE0-D3(BJ) structures, with shared vibrational and spin–orbit terms. CCSD(T) is in a triple-zeta basis, with MP2's correction to quadruple zeta. A member may never have been made. The check that follows covers only the members that are marked as within it. On 36 measured main-group bond enthalpies (nearly all to H, halogens or alkyls, and none of them to Ga or In), ωB97M-V is off by a mean of 10 kJ/mol (3.1%), and passes the marks that were set beforehand."], "members": [{"member": "GaH2F (Z = H)", "ωB97M-V": 550.9, "PBE0-D3(BJ)": 538.4, "r²SCAN-D4": 548.7, "ωB97M(2)": 554.7, "CCSD(T)": 555.6}, {"member": "GaMe2F (Z = Me)", "ωB97M-V": 564.4, "PBE0-D3(BJ)": 551.0, "r²SCAN-D4": 561.3, "ωB97M(2)": 567.3, "CCSD(T)": 568.6}, {"member": "GaF3 (Z = F)", "ωB97M-V": 494.5, "PBE0-D3(BJ)": 483.6, "r²SCAN-D4": 491.0, "ωB97M(2)": 497.8, "CCSD(T)": 506.8}, {"member": "GaFCl2 (Z = Cl)", "ωB97M-V": 500.8, "PBE0-D3(BJ)": 487.6, "r²SCAN-D4": 497.5, "ωB97M(2)": 506.5, "CCSD(T)": 509.8}, {"member": "GaF(OH)2 (Z = OH, hydroxo)", "ωB97M-V": 515.9, "PBE0-D3(BJ)": 503.9, "r²SCAN-D4": 509.3, "ωB97M(2)": 519.4, "CCSD(T)": 525.6}], "agreement": {"margin": 4.0, "all methods": {"on_each_member's_sign": {"agree": 5, "disagree": 0}, "on_each_pair's_order": {"agree": 9, "disagree": 0, "too_close_to_tell": 1}}, "PBE0-D3(BJ) against ωB97M-V": {"on_each_member's_sign": {"agree": 5, "disagree": 0}, "on_each_pair's_order": {"agree": 9, "disagree": 0, "too_close_to_tell": 1}, "mean_difference": -12.4, "mean_absolute_difference_as_percent_of_the_mean_size": 2.4, "mean_absolute_difference_in_changes_between_members_as_percent_of_their_mean_size": 3.3}, "r²SCAN-D4 against ωB97M-V": {"on_each_member's_sign": {"agree": 5, "disagree": 0}, "on_each_pair's_order": {"agree": 10, "disagree": 0}, "mean_difference": -3.74, "mean_absolute_difference_as_percent_of_the_mean_size": 0.7, "mean_absolute_difference_in_changes_between_members_as_percent_of_their_mean_size": 4.8}, "ωB97M(2) against ωB97M-V": {"on_each_member's_sign": {"agree": 5, "disagree": 0}, "on_each_pair's_order": {"agree": 10, "disagree": 0}, "mean_difference": 3.84, "mean_absolute_difference_as_percent_of_the_mean_size": 0.7, "mean_absolute_difference_in_changes_between_members_as_percent_of_their_mean_size": 3.2}, "CCSD(T) against ωB97M-V": {"on_each_member's_sign": {"agree": 5, "disagree": 0}, "on_each_pair's_order": {"agree": 9, "disagree": 0, "too_close_to_tell": 1}, "mean_difference": 7.98, "mean_absolute_difference_as_percent_of_the_mean_size": 1.5, "mean_absolute_difference_in_changes_between_members_as_percent_of_their_mean_size": 11.2}}}, {"quantity": "the length of the bond that breaks, in Å", "methods_and_checks": ["Relaxed in PBE0-D3(BJ), in the DFT code. On 33 measured gas-phase bond lengths, PBE0-D3(BJ) is off by a mean of 0.009 Å (0.5%), and passes the marks that were set beforehand."], "members": [{"member": "GaH2F (Z = H)", "PBE0-D3(BJ)": 1.752}, {"member": "GaMe2F (Z = Me)", "PBE0-D3(BJ)": 1.77}, {"member": "GaF3 (Z = F)", "PBE0-D3(BJ)": 1.715}, {"member": "GaFCl2 (Z = Cl)", "PBE0-D3(BJ)": 1.725}, {"member": "GaF(OH)2 (Z = OH, hydroxo)", "PBE0-D3(BJ)": 1.746}]}]}